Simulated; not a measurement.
{"formula": "Sr4PbSe5", "space_group": "I4/m", "property": "relaxed structure and formation energy", "method": {"name": "r²SCAN+rVV10", "program": "dft"}, "notes": ["A learned potential took the relaxation's first steps, and DFT finished it. No distortion of lower symmetry was looked for, except any that an order of spins or orbitals brings, so the crystal may be unstable against one.", "The values with spin–orbit coupling rest on a further run, with no atom moved. All the others leave it out. In our tests on four compounds of Pb, formation energies lay 0.12 eV per atom below measured enthalpies on average without the coupling, and 0.03 below with it.", "The hull is built from a list of measured and predicted phases of these elements, in the same method. Most of those were relaxed by a learned potential and then loosely by DFT, which in a few left the potential's cell as it was.", "Without spin–orbit coupling, which lowers free atoms of Tl, Pb, Bi and Po, the cohesive energy is too high.", "A label such as Se1 counts that element's sites, in the structure's order.", "The formation energy is relative to fcc Sr (ferromagnetic in r²SCAN+rVV10, unlike the real metal; the moments lower that metal by about 8 meV per Sr atom), fcc Pb and trigonal Se.", "Our list of phases has no other structure of this formula, so none was compared.", "The gap in r²SCAN+rVV10 is typically 20 to 30% too narrow, by our tests.", "With spin–orbit coupling a gap in r²SCAN+rVV10 is usually too narrow, so it needn't be nearer the real one than the gap without."], "structure": {"cell": {"a": 9.848, "c": 6.219}, "sites": [["Sr", "8h", 0.2008, 0.3988, 0], ["Pb", "2a", 0, 0, 0], ["Se", "2b", 0, 0, 0.5], ["Se", "8h", 0.0999, 0.6997, 0]], "relaxed_in": "r²SCAN+rVV10", "before_relaxation": {"source": "a calculated one from the Alexandria database", "space_group": "I4/m", "cell": {"a": 9.943, "c": 6.28}, "sites": [["Sr", "8h", 0.2008, 0.3987, 0], ["Pb", "2a", 0, 0, 0], ["Se", "2b", 0, 0, 0.5], ["Se", "8h", 0.1, 0.6996, 0]]}}, "values": {"formation_energy_eV_per_atom": -2.042, "energy_above_hull_meV_per_atom": 4, "cohesive_energy_eV_per_atom": 4.48, "band_gap_eV": 2.48, "gap_is_direct": false, "least_direct_gap_eV": 2.51, "density_g_per_cm3": 5.24, "volume_Å3_per_atom": 30.16, "magnetic_order": "none", "formation_energy_with_spin_orbit_eV_per_atom": -2.017, "band_gap_with_spin_orbit_eV": 2.02, "least_direct_gap_with_spin_orbit_eV": 2.02, "dimensions_of_bonding": 3, "is_polar": false, "nearest_neighbours_Å": {"Sr–Se": 3.1, "Pb–Se": 3.11}, "neighbours": {"Sr": "6 Se at 3.10 to 3.13 Å [SrSe₆ octahedron]", "Pb": "6 Se (2 at 3.11 and 4 at 3.12 Å) [PbSe₆ octahedron]", "Se1": "2 Pb at 3.11 Å and 4 Sr at 3.11 Å", "Se2": "5 Sr at 3.10 to 3.13 Å and 1 Pb at 3.12 Å"}, "lowest_mixture_of_other_formulas": [{"formula": "SrSe", "space_group": "Fm-3m", "share_of_atoms": 0.6, "formation_energy_eV_per_atom": -2.388, "structure_is_from": "the Materials Project"}, {"formula": "SrPbSe2", "space_group": "P4/mmm", "share_of_atoms": 0.4, "formation_energy_eV_per_atom": -1.533, "structure_is_from": "Alexandria"}], "energy_above_that_mixture_meV_per_atom": 4}, "notes_on_the_results": {"notes": ["Through its 6 Se, Sr shares edges with 9 Sr and 3 Pb, and corners with 5 Sr (Sr–Se–Sr 179 to 180°) and 1 Pb. Through its 6 Se, Pb shares edges with 12 Sr, and corners with 4 Sr and 2 Pb (Pb–Se–Pb 180°).", "The relaxed crystal is itself among the listed phases, one from Alexandria.", "No moments survive from a start with parallel spins.", "The band gap is indirect, from the zone-boundary point k = (0.5, 0.5, 0.5) to the zone-boundary point k = (0.5, 0, 0.5). The least direct gap lies at the zone-boundary point k = (0.5, 0, 0.5). Here k is in the reciprocal axes of the conventional cell."], "on_the_method": {"known_error": "On compounds with a large volume per atom in our tests, it missed measured formation enthalpies by 0.06 eV per atom and volumes by 1.7% on average. Its competing phases and elements may have used any of our builds. Put on one zero, their energies agreed within 0.13 meV per atom in nine of ten, but about one magnetic run in fifty ended in another state."}}, "run_times": {"relaxation_and_ground_state": ["The learned potential PET-MAD, first guess at the structure, which DFT may not use (10 atoms): 9 s on 4 vCPUs (Intel Xeon).", "r²SCAN+rVV10 single point, 2 runs (10 atoms): 10 s (24 k-points) and 13 s (32 k-points, spin-polarised) on 4 vCPUs (Intel Xeon).", "r²SCAN+rVV10 relaxation (10 atoms, 32 k-points, 5 steps): 14 s on 4 vCPUs (Intel Xeon).", "r²SCAN+rVV10 relaxation (10 atoms, 160 k-points, 3 steps): 5 s on 16 vCPUs (AMD EPYC).", "r²SCAN+rVV10 single point with band energies, 2 runs (10 atoms, 32 k-points): 5 s (bands at 54 k-points) and 10 s (bands at 47 k-points) on 16 vCPUs (AMD EPYC).", "r²SCAN+rVV10+SOC single point with band energies, 2 runs (10 atoms, 24 k-points): 11 s (with a search for the band edges over many further k-points) and 12 s (bands at 10 k-points) on 16 vCPUs (AMD EPYC).", "Together these used 15 vCPU-minutes."]}}